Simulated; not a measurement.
{"reaction": "[Cd(NO₃)(H₂O)₅]⁺ + NO₃⁻ ⇌ [Cd(NO₃)₂(H₂O)₄] + H₂O", "what": "Binding of NO₃⁻, to give Cd(II) with 2 × nitrate, at a net charge of 0", "ligand": {"name": "nitrate", "as_a_neutral_molecule": "HNO₃", "SMILES_without_its_movable_protons,_and_with_its_donors_numbered": "[O-:1][N+]([O-:2])=[O:3]"}, "about": "An equilibrium in water at 25 °C and infinite dilution, of the sort that decides what wet etches, cleans and polishes dissolve and keep in solution. A complex here has one central atom, and is given in its lowest form found, with whatever number of bound waters that has. Ions and ligands are crossed to fill series, so many of these species would really precipitate, polymerise or react further, or form too slowly to be seen, and none of that is considered.", "series": ["Binding of NO₃⁻, to give M(II) with 2 × nitrate, at a net charge of 0", "Binding of L, with a charge of −1, to give Cd(II) with 2 × L, at a net charge of 0", "Binding of NO₃⁻, to give Cd(II) with n × nitrate, at a net charge of +2 − n"], "method": {"solvent": "There are two models of the water, both inside a continuum. The fuller one gives each solute 12 explicit outer waters, beyond any that are bound to its centre. The other has no outer waters. The continuum has no hydrogen bonds, and hydrates small or highly charged ions too weakly, so without outer waters a reaction that neutralises charge is often too favourable by many powers of ten.", "structures": "The learned potential OrbMol-v2, with a cheap continuum and corrections from DFT, searched the number of bound waters, the donors, the protons' places, the shape and the conformation. The lowest forms were then relaxed in B3LYP-D4 by PySCF, in C-PCM water with SMD's radii, with def2-SVP on H to F, def2-TZVP on heavier atoms (less the main groups' f functions), and diffuse functions on N, chalcogens and halogens. They were ranked by their free energy in ωB97M-V, the main method, less 8 kJ/mol for each bound water, which is our estimate of its gain from outer waters. The lowest was given outer waters, as were any close second and any likely form with one or two more bound waters, which may last only among outer ones. The lowest of those was then taken, by that method and the potential's vibrations, or by DFT's own where those were in doubt. It's used in every method. The model with no outer waters uses the form from which that cluster was begun, which needn't be its own lowest. Except under its clusters, a species is described below as it is with no outer waters.", "outer_waters": "The learned potential searched about 250 arrangements of the outer waters on that form, and B3LYP-D4 relaxed the whole of the likeliest cluster in which the solute keeps its protons and ligands. Its vibrations are from one-sided differences of DFT's forces, less the potential's estimate of their anharmonic error. A solute X has the chemical potential of X(H₂O)₁₂, less that of (H₂O)₁₂ at a twelfth of the liquid's concentration. One minimum so stands for the liquid's many arrangements. Bound waters may come off as it relaxes, which leaves more than 12 outer ones, and those further ones are subtracted at water's own chemical potential. The solute's conformation isn't searched again among the waters, so it may keep an inner hydrogen bond that they would really open. A free ligand, or an ion with only water's ligands, usually has the mean of two or three independent searches. Any CCSD(T) value with outer waters is ωB97M-V's, plus what CCSD(T) changes in the reaction without them, in which each proton is for this counted as H₃O⁺ less H₂O. There is none if a species has another form among the waters.", "free_energies": "All methods share the terms for nuclear motion: a rigid rotor with B3LYP-D4's unscaled harmonic vibrations, from differences of its forces, with Grimme's free-rotor entropy for modes under about 100 cm⁻¹. Small imaginary wavenumbers, which waters' nearly free turns often give, count as real. The terms include the spin's multiplicity and the symmetry number, which for a complex and its clusters is that of its donors on the nearest ideal polyhedron, halved if it's chiral and its ligand isn't. A linear complex has the whole molecule's, if that is larger. Other forms, conformers and orbital degeneracy aren't counted. Solutes are at 1 mol/L, and water is the pure liquid.", "energies": "Final energies are single points by PySCF, in the def2-TZVPD basis with density fitting, in SMD's continuum of water at 25 °C, with SMD18's radii for Br and I and at least 2 Å for each metal. Elements past Kr have def2's scalar-relativistic core potentials, and there is no other relativity, no spin–orbit coupling and no counterpoise correction. The second continuum is C-PCM, with 1.2 times the van der Waals radii (1.32 Å for H, and at least 2.4 Å for metals) and no surface tensions. The values in a vacuum are on the same structures. There most ions with two or more negative charges don't bind their last electrons, which only the basis holds in. CCSD(T) is a composite estimate of its basis limit in a vacuum, with ωB97M-V's solvation energy added: Hartree–Fock in quadruple zeta, MP2's correlation extrapolated from triple and quadruple zeta (both by PySCF), and Psi4's DLPNO-CCSD(T) less its local MP2 in triple zeta, with its normal cut-offs, but for a tight one on pairs and looser ones on triples. The bases are jun-cc-pV(n+d)Z for H, B to F and Al to Cl, cc-pwCVnZ for the d block, and aug-cc-pwCVnZ less its highest diffuse shell for the heavier p block, with core potentials from Cu on. The d block's outer cores and the heavier p block's d shells are correlated, and other cores are frozen. On 14 small reactions of ours, the local approximation was 0.014 eV (0.6% of their mean size) from canonical CCSD(T) on average, and at most 0.04 eV (3%), and bound every complex a little too weakly.", "water": "With outer waters, a water molecule's chemical potential is the step from (H₂O)₁₂ to (H₂O)₁₃, by the means of about 16 searches of each. Without them, it's that of one molecule in the continuum, at 55.34 mol/L.", "properties": "Charges, spins and Wiberg's bond orders are of ωB97M-V's orbitals in SMD, in intrinsic atomic orbitals that are built on the free atoms' Hartree–Fock orbitals. The frontier levels are that calculation's too, where the lowest empty one is often a diffuse state, and the dipole is about the centre of mass.", "tests": "Of 464 species that were searched again with twice the starts, 13 came out over 14 kJ/mol lower with outer waters, which is 2.5 powers of ten in a constant, and 13 as much higher. The largest fall was 25 kJ/mol. Of 925 searches of outer waters on ions that had several, 1 ended over 25 kJ/mol above their middle one, or the lower of two. Such a stray is left out, but wouldn't be noticed in a complex with a ligand, which nearly always has only one. In 189 reactions with no outer waters, ωB97M-V/def2-QZVPPD was 2.9 kJ/mol from the main method on average (4.2% of their free energies' mean size). In 189 reactions with no outer waters, ωB97M-V by Psi4 was 0.9 kJ/mol from the main method on average (1.3% of their free energies' mean size).", "runs": "The runs below include those on rival forms, whose warnings needn't apply to the forms that are used."}, "results": [{"model": "with 12 outer waters", "equation": "[Cd(NO₃)(H₂O)₅]⁺ + NO₃⁻ ⇌ [Cd(NO₃)₂(H₂O)₄] + H₂O", "known_error": "Against 553 binding constants that were measured, or follow from measured constants, ωB97M-V's values with 12 outer waters were 2.5 powers of ten off on average (50% of their mean size), with a mean error of +1.8. The other methods' average misses were: PBE0-D3(BJ) 3.3, r²SCAN-D4 2.9, CCSD(T) 2.5 (on 131). Between like-charged cases that differ only in the ion or the ligand, the 2741 changes were off by 67% of their measured mean size, and 92% of the 1754 of a power of ten or more had the right sign. Within one oxidation state, the 2708 changes were off by 67% of their measured mean size, and 92% of the 1736 of a power of ten or more had the right sign. The check of ωB97M-V, whose marks were 2 powers of ten, 50% and 85%, was missed. For the 270 with a ligand that we class, like this one, as binding by one donor, the mean error was +0.3, with a standard deviation of 1.9. For the 47 with this case's charges, the mean error was +0.0, with a standard deviation of 2.1. For the 25 with this ion, the mean error was +1.1, with a standard deviation of 2.6. For the 27 with this ligand, the mean error was +0.6, with a standard deviation of 1.5.", "scatter": "Independent searches of one solute's outer waters scatter by about 6 kJ/mol, which here is a standard deviation of about 1.5 in the value.", "log₁₀ K of binding": {"ωB97M-V": 0.9, "PBE0-D3(BJ)": 1.7, "r²SCAN-D4": 1.3}, "agreement": "The 3 methods agree in sign, and span 0.8. They share the structures and the model of the water, whose errors aren't in that spread."}, {"model": "with no outer waters", "equation": "[Cd(NO₃)(H₂O)₅]⁺ + NO₃⁻ ⇌ [Cd(NO₃)₂(H₂O)₄] + H₂O", "known_error": "Against 553 binding constants that were measured, or follow from measured constants, ωB97M-V's values with no outer waters were 9.3 powers of ten off on average (185% of their mean size), with a mean error of +9.3. The other methods' average misses were: PBE0-D3(BJ) 10.0, r²SCAN-D4 10.1, LC-ωPBE-D3(BJ) 10.4, CCSD(T) 9.1 (on 188). Between like-charged cases that differ only in the ion or the ligand, the 2741 changes were off by 121% of their measured mean size, and 93% of the 1754 of a power of ten or more had the right sign. Within one oxidation state, the 2708 changes were off by 120% of their measured mean size, and 93% of the 1736 of a power of ten or more had the right sign. The check of ωB97M-V, whose marks were 2 powers of ten, 50% and 85%, was missed. For the 270 with a ligand that we class, like this one, as binding by one donor, the mean error was +6.9, with a standard deviation of 5.1. For the 47 with this case's charges, the mean error was +7.4, with a standard deviation of 4.2. For the 25 with this ion, the mean error was +6.9, with a standard deviation of 4.5. For the 27 with this ligand, the mean error was +2.0, with a standard deviation of 1.7.", "log₁₀ K of binding": {"ωB97M-V": 0.8, "PBE0-D3(BJ)": 0.9, "r²SCAN-D4": 1.4, "LC-ωPBE-D3(BJ)": 0.5, "CCSD(T)": 1.3}, "agreement": "The 5 methods agree in sign, and span 0.9. They share the structures and the model of the water, whose errors aren't in that spread.", "in_another_continuum": {"ωB97M-V in C-PCM": 2.4}}], "free_energy's_parts_kJ_per_mol": {"ωB97M-V energy in a vacuum": -479.4, "ωB97M-V SMD solvation": 457.9, "B3LYP-D4 nuclear motion, with spin and symmetry": 16.6, "total with no outer waters": -4.8, "ωB97M-V change to the model with outer waters": -0.1, "total with 12 outer waters": -5.0}, "species": [{"species": "[Cd(NO₃)(H₂O)₅]⁺", "spin": "singlet", "coordination_number": 7, "shape": "distorted pentagonal bipyramidal", "opposite_each_other": ["H₂O and H₂O", "H₂O and H₂O", "H₂O and O of NO₃", "H₂O and O of NO₃"], "bonds_to_the_centre": [{"donor": "O of NO₃", "B3LYP-D4_lengths_Å": [2.491, 2.518], "ωB97M-V_bond_orders": [0.07, 0.07]}, {"donor": "H₂O", "B3LYP-D4_lengths_Å": [2.325, 2.327, 2.368, 2.369, 2.375], "ωB97M-V_bond_orders": [0.11, 0.11, 0.1, 0.1, 0.09]}], "ωB97M-V_charges_e": {"Cd": 1.6, "NO₃": -0.9, "H₂O, on average": 0.06}, "most_positive_proton": {"on": "O", "ωB97M-V_charge_e": 0.433, "B3LYP-D4_bond_length_Å": 0.972}, "ωB97M-V_levels_eV": {"highest filled": -10.408, "lowest empty": 0.318}, "ωB97M-V_dipole_D": 18.38, "ωB97M-V_SMD_solvation_energy_kJ_per_mol": -412.4, "CCSD_T1_diagnostic": 0.0134, "B3LYP-D4_zero_point_energy_kJ_per_mol": 355.2, "symmetry_number": 2, "searched": {"relaxations by the learned potential": 528, "constitutions ranked by DFT": 31, "forms that DFT began to relax": 16}, "other_forms": [{"form": "[Cd(NO₃)(H₂O)₅]⁺", "spin": "singlet", "shape": "octahedral", "donors": {"O of NO₃": 1, "H₂O": 5}, "free_energy_above_it_with_no_outer_waters_kJ_per_mol": {"ωB97M-V": 8.9, "PBE0-D3(BJ)": 3.5, "r²SCAN-D4": 8.3, "LC-ωPBE-D3(BJ)": 6.2}}, {"form": "[Cd(NO₃)(H₂O)₄]⁺", "spin": "singlet", "shape": "octahedral", "donors": {"O of NO₃": 2, "H₂O": 4}, "free_energy_above_it_with_no_outer_waters_kJ_per_mol": {"ωB97M-V": 8.6, "PBE0-D3(BJ)": 4.4, "r²SCAN-D4": 11.2, "LC-ωPBE-D3(BJ)": 3.4}}], "its_clusters_with_outer_waters": [{"its_form_in_this_cluster": {"form": "[Cd(NO₃)(H₂O)₅]⁺", "spin": "singlet", "shape": "octahedral", "donors": {"O of NO₃": 1, "H₂O": 5}}, "hydrogen_bonds_given_to_the_outer_waters": 10, "hydrogen_bonds_taken_from_them": 5, "ωB97M-V_charge_on_them_e": 0.38, "B3LYP-D4_bonds_to_the_centre_Å": {"O of NO₃": [2.5], "H₂O": [2.261, 2.32, 2.366, 2.386, 2.401]}, "ωB97M-V_chemical_potential_less_that_with_no_outer_waters_kJ_per_mol": -10.4}]}, {"species": "NO₃⁻", "spin": "singlet", "ωB97M-V_most_negative_donor's_charge_e": -0.6, "ωB97M-V_levels_eV": {"highest filled": -9.76, "lowest empty": 1.329}, "ωB97M-V_dipole_D": 0.0, "ωB97M-V_SMD_solvation_energy_kJ_per_mol": -255.6, "CCSD_T1_diagnostic": 0.0188, "B3LYP-D4_zero_point_energy_kJ_per_mol": 36.6, "symmetry_number": 6, "searched": {"relaxations by the learned potential": 132, "constitutions ranked by DFT": 1, "forms that DFT began to relax": 1}, "its_clusters_with_outer_waters": [{"hydrogen_bonds_given_to_the_outer_waters": 0, "hydrogen_bonds_taken_from_them": 5, "ωB97M-V_charge_on_them_e": -0.22, "ωB97M-V_chemical_potential_less_that_with_no_outer_waters_kJ_per_mol": 8.0}, {"hydrogen_bonds_given_to_the_outer_waters": 0, "hydrogen_bonds_taken_from_them": 5, "ωB97M-V_charge_on_them_e": -0.22, "ωB97M-V_chemical_potential_less_that_with_no_outer_waters_kJ_per_mol": 6.3}, {"hydrogen_bonds_given_to_the_outer_waters": 0, "hydrogen_bonds_taken_from_them": 6, "ωB97M-V_charge_on_them_e": -0.24, "ωB97M-V_chemical_potential_less_that_with_no_outer_waters_kJ_per_mol": 8.5}]}, {"species": "[Cd(NO₃)₂(H₂O)₄]", "spin": "singlet", "coordination_number": 7, "shape": "pentagonal bipyramidal", "opposite_each_other": ["H₂O and H₂O", "H₂O and H₂O", "O of NO₃ and O of NO₃", "O of NO₃ and O of NO₃"], "bonds_to_the_centre": [{"donor": "O of NO₃", "B3LYP-D4_lengths_Å": [2.443, 2.466, 2.55], "ωB97M-V_bond_orders": [0.08, 0.07, 0.06]}, {"donor": "H₂O", "B3LYP-D4_lengths_Å": [2.324, 2.326, 2.33, 2.355], "ωB97M-V_bond_orders": [0.11, 0.11, 0.11, 0.1]}], "ωB97M-V_charges_e": {"Cd": 1.59, "NO₃, on average": -0.89, "H₂O, on average": 0.05}, "most_positive_proton": {"on": "O", "ωB97M-V_charge_e": 0.433, "B3LYP-D4_bond_length_Å": 0.972}, "ωB97M-V_levels_eV": {"highest filled": -10.316, "lowest empty": 0.444}, "ωB97M-V_dipole_D": 5.69, "ωB97M-V_SMD_solvation_energy_kJ_per_mol": -179.2, "CCSD_T1_diagnostic": 0.0152, "B3LYP-D4_zero_point_energy_kJ_per_mol": 333.8, "symmetry_number": 2, "searched": {"relaxations by the learned potential": 264, "constitutions ranked by DFT": 28, "forms that DFT began to relax": 9}, "other_forms": [{"form": "[Cd(NO₃)₂(H₂O)₃]", "spin": "singlet", "shape": "pentagonal bipyramidal", "donors": {"O of NO₃": 4, "H₂O": 3}, "free_energy_above_it_with_no_outer_waters_kJ_per_mol": {"ωB97M-V": -4.2, "PBE0-D3(BJ)": -3.1, "r²SCAN-D4": -1.5, "LC-ωPBE-D3(BJ)": -6.9}}, {"form": "[Cd(NO₃)₂(H₂O)₂]", "spin": "singlet", "shape": "octahedral", "donors": {"O of NO₃": 4, "H₂O": 2}, "free_energy_above_it_with_no_outer_waters_kJ_per_mol": {"ωB97M-V": 7.8, "PBE0-D3(BJ)": 5.0, "r²SCAN-D4": 12.9, "LC-ωPBE-D3(BJ)": 0.9}}], "B3LYP-D4_harmonic_wavenumbers_cm⁻¹": "39i 20i 21 28 37 42 48 52 56 59 67 77 81 87 98 117 121 149 171 208 217 274 286 290 382 408 423 435 506 523 536 539 723 726 744 759 809 827 829 1104 1110 1326 1334 1425 1459 1562 1573 1578 1593 3417 3746 3747 3750 3800 3822 3823 3828", "B3LYP-D4_atoms_Å": "Cd 0.000 0.000 0.000; O -0.561 0.068 -2.401; N -1.274 -0.738 -3.062; O -1.404 -1.922 -2.672; O -1.835 -0.351 -4.097; O 0.640 -1.017 2.249; N 0.709 0.104 2.815; O 0.451 1.129 2.119; O 1.017 0.208 4.004; O 2.245 0.330 -0.512; O -2.241 -0.352 0.533; O -0.569 2.236 -0.472; O 0.242 -2.249 -0.532; H -0.363 -2.332 -1.308; H 2.514 1.255 -0.390; H 2.430 0.136 -1.447; H -2.812 0.330 0.142; H -2.563 -1.192 0.166; H 0.035 2.870 -0.051; H -0.511 2.419 -1.424; H -0.124 -2.826 0.158", "forms_compared_with_outer_waters": {"about": "Each is from its own search, and as DFT left it. Their free energies are by ωB97M-V and the learned potential's vibrations, and are unsure by about 10 kJ/mol. ", "forms": [{"form": "[Cd(NO₃)₂(H₂O)₄]", "spin": "singlet", "shape": "pentagonal bipyramidal", "donors": {"O of NO₃": 3, "H₂O": 4}, "free_energy_kJ_per_mol": 0}, {"form": "[Cd(NO₃)₂(H₂O)₃]", "spin": "singlet", "shape": "pentagonal bipyramidal", "donors": {"O of NO₃": 4, "H₂O": 3}, "free_energy_kJ_per_mol": 9}]}, "its_clusters_with_outer_waters": [{"hydrogen_bonds_given_to_the_outer_waters": 7, "hydrogen_bonds_taken_from_them": 6, "ωB97M-V_charge_on_them_e": 0.22, "B3LYP-D4_bonds_to_the_centre_Å": {"O of NO₃": [2.542, 2.557, 2.636], "H₂O": [2.249, 2.294, 2.311, 2.353]}, "ωB97M-V_chemical_potential_less_that_with_no_outer_waters_kJ_per_mol": -11.9}], "the_first_cluster's_B3LYP-D4_atoms_Å": "Cd 0.000 0.000 0.000; O -0.568 0.262 -2.561; N -1.562 -0.317 -3.072; O -1.674 -1.560 -2.972; O -2.429 0.348 -3.665; O 0.756 -1.269 2.087; N 0.907 -0.248 2.814; O 0.713 0.875 2.277; O 1.232 -0.347 3.997; O 2.198 0.456 -0.469; O -2.076 -0.213 0.837; O -0.471 2.290 -0.269; O 0.146 -2.125 -0.897; H -0.451 -2.119 -1.674; H 2.298 1.435 -0.416; H 2.337 0.213 -1.419; H -2.715 0.434 0.449; H -2.484 -1.123 0.765; H 0.406 2.739 -0.370; H -1.004 2.491 -1.072; H -0.172 -2.863 -0.318; O 2.069 3.210 -0.261; H 2.422 3.800 -0.944; H 2.143 3.705 0.601; O -4.220 -2.338 -1.828; H -4.691 -1.500 -1.603; H -3.433 -2.065 -2.337; O -3.140 -2.659 0.685; H -3.520 -2.656 -0.227; H -2.368 -3.267 0.653; O -2.109 3.406 1.642; H -1.482 3.065 0.957; H -2.277 4.328 1.392; O 2.139 4.454 2.138; H 2.018 5.414 2.084; H 1.351 4.119 2.640; O -2.339 2.765 -2.241; H -2.371 2.065 -2.927; H -2.562 3.598 -2.684; O 0.032 3.318 3.473; H 0.309 2.404 3.254; H -0.777 3.439 2.926; O 0.468 -3.863 3.047; H -0.124 -3.891 3.814; H 0.626 -2.908 2.880; O -0.796 -4.152 0.662; H -0.359 -4.159 1.553; H -0.722 -5.054 0.315; O 2.160 -0.361 -3.064; H 1.191 -0.228 -3.079; H 2.507 0.243 -3.738; O -3.739 1.767 -0.084; H -3.312 2.154 -0.884; H -3.471 2.365 0.643; O -5.586 -0.100 -0.962; H -4.994 0.602 -0.609; H -6.140 0.347 -1.620"}], "run_times": ["a search by a learned potential (OrbMol-v2, with a cheap continuum), with single points by B3LYP-D4 in C-PCM water in PySCF, 3 runs (3 to 20 atoms): 18 to 314 s each on 8 vCPUs (AMD EPYC).", "relaxation of the likeliest forms by B3LYP-D4 in C-PCM water, in PySCF, 4 runs (17 to 24 atoms): 311 to 979 s each on 8 vCPUs (AMD EPYC).", "a search by a learned potential (OrbMol-v2, with a cheap continuum), with single points and forces by B3LYP-D4 in C-PCM water in PySCF, 2 runs (20 to 23 atoms): 434 to 459 s each on 8 vCPUs (AMD EPYC).", "relaxation of the likeliest forms by B3LYP-D4 in C-PCM water, in PySCF, 2 runs (3 to 4 atoms): 17 to 21 s each on 4 vCPUs (AMD EPYC).", "vibrations by B3LYP-D4 in C-PCM water, in PySCF, 2 runs (3 to 4 atoms): 5 to 14 s each on 4 vCPUs (AMD EPYC, Intel Xeon).", "def2-TZVPD single points in PySCF, in four functionals in SMD water, and in ωB97M-V also in C-PCM and a vacuum, 12 runs (3 to 21 atoms): 11 to 1,070 s each on 4 vCPUs (AMD EPYC, Intel Xeon).", "vibrations by B3LYP-D4 in C-PCM water, in PySCF, 6 runs (15 to 21 atoms): 236 to 680 s each on 16 vCPUs (AMD EPYC).", "a search of outer waters by a learned potential (OrbMol-v2, with a cheap continuum), 7 runs (40 to 57 atoms): 620 to 1,141 s each on 32 vCPUs (AMD EPYC, Intel Xeon).", "relaxation with outer waters by B3LYP-D4 in C-PCM water, in PySCF, 7 runs (40 to 57 atoms): 320 to 1,239 s each on 16 vCPUs (AMD EPYC, Intel Xeon).", "def2-TZVPD single points in PySCF, in three functionals in SMD water, 4 runs (54 to 57 atoms): 658 to 876 s each on 32 vCPUs (AMD EPYC, Intel Xeon).", "vibrations with outer waters by B3LYP-D4 in C-PCM water, in PySCF, 9 runs (40 to 57 atoms): 1,091 to 2,474 s each on 32 vCPUs (AMD EPYC, Intel Xeon).", "def2-TZVPD single points in PySCF, in three functionals in SMD water, 3 runs (40 atoms): 1,095 to 1,129 s each on 8 vCPUs (Intel Xeon).", "a search by a learned potential (OrbMol-v2, with a cheap continuum), with single points and forces by B3LYP-D4 in C-PCM water in PySCF (24 atoms): 684 s on 16 vCPUs (AMD EPYC).", "def2-TZVPD single points in PySCF, in four functionals in SMD water, and in ωB97M-V also in C-PCM and a vacuum (24 atoms): 768 s on 8 vCPUs (Intel Xeon)."]}